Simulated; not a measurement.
{"formula": "AgPdTeO6", "space_group": "P-31c", "property": "band gap", "method": {"name": "HSE06, without phonons or spin–orbit coupling", "program": "The DFT code, with its own PAW data", "known_error": "We have no test on such magnets, and in our tests on 44 magnetic insulators of 3d metals HSE06 missed the measured gap by 0.7 eV on average."}, "notes": ["HSE06 with spin–orbit coupling isn't set up here for magnets.", "Spin–orbit coupling, which is left out, may change this gap.", "The remaining notes are on the crystal's structure and ground state.", "Without a U, r²SCAN can turn an insulating oxide or halide with moments into a metal.", "r²SCAN can give a metal moments that are too large, or that the real one lacks, and can choose the wrong order."], "caution": "The crystal's structure or ground state is in some doubt; see the notes after the results.", "values": {"band_gap_eV": 0.29, "gap_type": null, "least_direct_gap_eV": null, "band_gap_with_spin_orbit_eV": null, "sizes_of_the_largest_moments_within_atomic_spheres_μB": {"Ag": 0.58, "O": 0.12}}, "structure": {"cell": {"a": 5.173, "c": 9.505}, "sites": [["Ag", "2b", 0, 0, 0], ["Pd", "2c", "1/3", "2/3", 0.25], ["Te", "2d", "2/3", "1/3", 0.25], ["O", "12i", 0.0071, 0.3672, 0.6372]], "relaxed_in": "r²SCAN", "starting_structure": "a calculated one from the Alexandria database"}, "ground_state": {"method": "r²SCAN", "program": "dft", "energy_above_hull_meV_per_atom": 4, "band_gap_eV": 0.0, "band_gap_with_spin_orbit_eV": 0.0, "magnetic_order": "ferromagnetic"}, "notes_on_the_results": {"notes": ["By itself the majority spin has a gap of 2.85 eV, and the minority spin one of 0.29.", "The band edges were sought over the whole zone, but the least direct gap wasn't.", "HSE06's state is the lowest that the DFT code found in a search among other orbitals, spin states and valences, in the ground state's cell and magnetic order.", "It lies 14 meV per atom below the state that HSE06 reaches without a search, which has no gap.", "Its electrons have less symmetry than the structure, which wasn't relaxed in that state.", "A distortion would probably widen the gap.", "The search can miss a lower state, and doesn't try orders of the charges or orbitals that need a larger cell.", "The gap is from a k-mesh of 75 points, and changes by under 1% on one of 196.", "The remaining notes are on the crystal's structure and ground state.", "The Ag ions lie on a symmetry axis and, by a rough count from the net moment, may have their d level partly filled. Uniform strains that split it led to no clearly lower state, but no run started from a Jahn–Teller distortion that alternates from ion to ion. So r²SCAN could have missed a gap that needs such a distortion, or an order of the orbitals or charges."]}, "run_times": {"this_property": ["HSE06 single point (18 atoms, 75 k-points, spin-polarised): 66 s on 16 vCPUs (Intel Xeon).", "HSE06 search for a lower state of the electrons (18 atoms, 75 k-points, spin-polarised): 23 min on 16 vCPUs (Intel Xeon).", "HSE06 single point with a search for the band edges (18 atoms, 75 k-points, spin-polarised): 81 s on 16 vCPUs (Intel Xeon).", "HSE06 single point with a search for the band edges, on a denser k-mesh (18 atoms, 196 k-points, spin-polarised): 3.9 min on 16 vCPUs (Intel Xeon).", "Together these used 7.9 vCPU-hours."]}}